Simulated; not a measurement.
{"formula": "Y4GaSe3", "space_group": "Pm-3m", "property": "relaxed structure and formation energy", "method": {"name": "r²SCAN", "program": "dft", "known_error": "On compounds other than oxides and halides in our tests, it missed measured formation enthalpies by 0.06 eV per atom and volumes by 1.6% on average. Its competing phases and elements may have used one too. Put on one zero, their energies agreed within 0.13 meV per atom in nine of ten, but about one magnetic run in fifty ended in another state."}, "notes": ["A learned potential took the relaxation's first steps, and DFT finished it. No distortion of lower symmetry was looked for, except any that an order of spins or orbitals brings, so the crystal may be unstable against one.", "The hull is built from a list of measured and predicted phases of these elements, in the same method. Most of those were relaxed by a learned potential and then loosely by DFT, which in a few left the potential's cell as it was.", "In our tests the cohesive energies of 22 transition metals missed by 0.4 eV per atom on average, and a compound carries its elements' errors in proportion.", "The states at the Fermi level are averaged over about 0.1 eV.", "A label such as Y1 counts that element's sites, in the structure's order.", "The formation energy is relative to hcp Y (ferromagnetic in r²SCAN, unlike the real metal; the moments lower that metal by about 40 meV per Y atom), α-Ga and trigonal Se.", "Our list of phases has no other structure of this formula, so none was compared."], "values": {"formation_energy_eV_per_atom": -1.762, "energy_above_hull_meV_per_atom": 4, "cohesive_energy_eV_per_atom": 5.12, "band_gap_eV": 0.0, "states_at_fermi_level_per_eV_per_atom": 0.27, "unenhanced_sommerfeld_coefficient_mJ_per_K2_per_mol_of_atoms": 0.64, "density_g_per_cm3": 5.64, "volume_Å3_per_atom": 24.36, "magnetic_order": "none", "dimensions_of_bonding": 3, "is_polar": false, "nearest_neighbours_Å": {"Y–Ga": 2.9, "Y–Se": 2.9}, "neighbours": {"Y1": "6 Se at 2.90 Å [YSe₆ octahedron]", "Y2": "2 Ga at 2.90 Å and 4 Se at 2.90 Å", "Ga": "6 Y at 2.90 Å [octahedron]", "Se": "6 Y at 2.90 Å"}, "lowest_mixture_of_other_formulas": [{"formula": "Y5GaSe4", "space_group": "I4/m", "share_of_atoms": 0.833, "formation_energy_eV_per_atom": -1.832, "structure_is_from": "Alexandria"}, {"formula": "Y2GaSe", "space_group": "Cmcm", "share_of_atoms": 0.167, "formation_energy_eV_per_atom": -1.439, "structure_is_from": "Alexandria"}], "energy_above_that_mixture_meV_per_atom": 4}, "structure": {"cell": {"a": 5.798}, "sites": [["Y", "1a", 0, 0, 0], ["Y", "3c", 0, 0.5, 0.5], ["Ga", "1b", 0.5, 0.5, 0.5], ["Se", "3d", 0.5, 0, 0]], "relaxed_in": "r²SCAN", "before_relaxation": {"source": "a calculated one from the Alexandria database", "space_group": "Pm-3m", "cell": {"a": 5.815}, "sites": [["Y", "1a", 0, 0, 0], ["Y", "3c", 0, 0.5, 0.5], ["Ga", "1b", 0.5, 0.5, 0.5], ["Se", "3d", 0.5, 0, 0]]}}, "notes_on_the_results": {"notes": ["Through its 6 Se, Y1 shares edges with 12 Y, and corners with 6 Y (Y–Se–Y 180°). Through its 4 Se, Y2 shares edges with 4 Y, and corners with 12 Y (Y–Se–Y 90 to 180°). That count leaves out Ga.", "The relaxed crystal is itself among the listed phases, one from Alexandria.", "No lower state came from starting with parallel or opposed spins."]}, "run_times": {"relaxation_and_ground_state": ["The learned potential PET-MAD, first guess at the structure, which DFT may not use (8 atoms): 8 s on 4 vCPUs (AMD EPYC).", "r²SCAN single point, 8 runs: from 7 s (8 atoms, 54 k-points, spin-polarised) to 35 s (16 atoms, 128 k-points, spin-polarised, light settings) on 4 vCPUs (Intel Xeon), summing to 1.9 min.", "r²SCAN relaxation (8 atoms, 256 k-points, 4 steps): 10 s on 4 vCPUs (Intel Xeon Platinum 8488C).", "r²SCAN single point with band energies (8 atoms, 256 k-points, bands at 55 k-points): 10 s on 4 vCPUs (Intel Xeon 6975P-C).", "Together these used 9.4 vCPU-minutes."]}}